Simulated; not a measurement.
{"step": "Hf(NH2)F4* → Hf(NH2)F3* + F*", "face": "HfN(100)", "about": "Part of a network of reactions for the thermal atomic layer deposition of HfN on itself. The slab was cut from the crystal at rev-vdW-DF2's lattice (a = 4.529 Å), and is 6.9 Å thick, with its lowest 50% of atoms held and Hf and N outermost. In rev-vdW-DF2 it had the lowest surface energy of 6 endings with the film's own formula, of 6 low-index faces that aren't polar, each in its smallest cell. In rev-vdW-DF2's tests of this slab with Cl, CO and an adatom, a finer k-mesh than the energies' moved an energy of adsorption by up to 0.02 eV (1.1%), a wider cell (where the site was the same) by 0.01 eV (0.6%), and more held layers by 0.07 eV (3.0%), where the percentages are of those energies' mean size. Its low work function can bring the program's warning of density in the vacuum, but 7.5 Å more vacuum moved the energies of NH₃, NH₂ and Br by at most 0.001 eV (0.1% of their binding). Vibrations are taken on a rigid slab, so by the reduced mass the stretch of a bond to one of its N, other than H's, can be a quarter or more too low.", "method": "Plane-wave PAW DFT in our DFT code. rev-vdW-DF2 made the structures and vibrations, from starts that learned potentials proposed, and r²SCAN+rVV10, optB88-vdW and RPBE are single points on those structures. optB88-vdW is close kin to rev-vdW-DF2, so their agreement shows little, and RPBE has no dispersion, so it binds large fragments too weakly. A star marks what is adsorbed. Each fragment is alone in its cell on a clean face, where a film that grows is crowded and rough. Energies are electronic, with no zero-point energy unless they say so. The slab is Hf40N40, with its lowest 40 atoms held, in a cell of 1.03 nm² by 25 Å, with a dipole correction. Its k-mesh is 2×2 shifted for structures and 3×3 for energies, which are extrapolated from a Gaussian smearing of 0.2 eV. Each energy had a search for lower electronic states. rev-vdW-DF2's also tested for a magnet, and the other methods have spin only where it found one. Wavenumbers are with the slab held still, so by the reduced mass the stretch of a bond to one of its atoms is too low, by up to about half where that atom is much the lighter. Reactants and products are each at their lowest found, and apart, from runs that aren't among those timed here. Atoms count as bonded within 1.22 times the sum of their covalent radii plus 0.1 Å, and hollows of different stacking aren't told apart.", "search": "The learned potential PET-MAD began 18 scans and 40 guesses with the bonds half made, and refined the lowest, which it also tried at 24 other places. Another learned potential climbed from 32 copies of the lowest tops. DFT tried 1 of the lowest paths, and a lower one may exist. Moves between sites and conformers are taken to be faster than the step. One calculator jumped between all these structures, which is the likely cause of any warning on its trajectory's energy.", "known_errors": ["Against 15 barriers of small molecules on Ru, Rh, Ir and NiAl, derived from measurements (three are those of functionals that match molecular beams, one of them RPBE), the mean absolute error was 0.41 eV (46% of the mean size) in rev-vdW-DF2, 0.50 (55%) in r²SCAN+rVV10, 0.35 (39%) in optB88-vdW and 0.16 (18%) in RPBE. On average rev-vdW-DF2 put the 7 from the gas 0.56 eV (77%) too low, the 5 splittings on the surface 0.29 eV (31%) too low and the 3 recombinations 0.28 eV (22%) too high. In rev-vdW-DF2, 29 differences between them of over 0.2 eV (0.87 on average) were 58% off, and 86% had the right sign. So rev-vdW-DF2 missed our pass mark (0.2 eV and 25%, with differences under 50% off and 85% right in sign). RPBE met it. Trends between faces are barely tested. No measured case had a halogen, a precursor or a large ligand, or was on Mo or a silicide.", "In all 26 whole reactions that were checked against tabulated enthalpies (of metal halides, carbonyls and RuO₄), all four methods put the way from the gaseous precursor to the film too far uphill, by a mean 1.6 to 1.9 eV a molecule (47% to 57% of the mean size). Their spread doesn't show this error, and how it's shared among the steps is unknown.", "A random 162 steps were searched again on PET-MAD alone, about three times as hard and from another seed. In rev-vdW-DF2 its top was over 0.1 eV lower (about 14% of a typical barrier) in 24, and that much higher in 11. Only 10 of the lower ones were converged saddles that lead to the products, and those were at most 0.5 eV lower.", "As a test of the program alone, VASP made r²SCAN+rVV10 single points on the same structures for 1099 steps of smaller fragments without spin. Its barriers differed from our DFT code's by a mean 0.004 eV (0.6% of their mean size), and by at most 0.03."], "outcome": "The top is a saddle that was converged on DFT's forces, with a negative curvature along its mode. DFT relaxations from its two sides gave the structures before and after it. Those could stop at 0.05 eV/Å, so either may be a shelf and no true minimum.", "top_above_the_reactants_eV": {"rev-vdW-DF2": 1.36, "r²SCAN+rVV10": 1.45, "optB88-vdW": 1.33, "RPBE": 1.35, "range": "0.12 eV, 9% of their mean size (0.12 eV without RPBE)"}, "reaction_energy_eV": {"rev-vdW-DF2": 0.51, "r²SCAN+rVV10": 0.55, "optB88-vdW": 0.49, "RPBE": 0.56, "range": "0.07 eV, 13% of their mean size (0.06 eV without RPBE)", "signs": "agree"}, "rates": {"about": "By transition-state theory, at kT/h over the highest in free energy of the top and the two sides, with no tunnelling, diffusion or count of equivalent paths. Where two fragments meet, a constant is per site, and is to be multiplied by both coverages. The adsorbate's atoms vibrate harmonically on a rigid slab, with imaginary modes and those under 50 cm⁻¹ raised to that, which understates the entropy of what is loosely bound.", "°C": [200, 300, 400], "forward": {"rev-vdW-DF2_zero_point_change_to_the_top_eV": -0.01, "rev-vdW-DF2_prefactor_over_the_top_at_300_°C_per_s": "5.6e+12", "log10_rate_constant_per_s": {"rev-vdW-DF2": [-1.6, 0.9, 2.7], "r²SCAN+rVV10": [-2.6, 0.1, 2.0], "optB88-vdW": [-1.3, 1.1, 2.9], "RPBE": [-1.5, 1.0, 2.7], "range": [1.3, 1.0, 0.9], "range_without_RPBE": [1.3, 1.0, 0.9]}}, "backward": {"rev-vdW-DF2_zero_point_change_to_the_top_eV": 0.0, "rev-vdW-DF2_prefactor_over_the_top_at_300_°C_per_s": "5.2e+12", "log10_rate_constant_per_s": {"rev-vdW-DF2": [3.6, 5.2, 6.3], "r²SCAN+rVV10": [3.1, 4.8, 6.0], "optB88-vdW": [3.7, 5.3, 6.4], "RPBE": [4.2, 5.7, 6.8], "range": [1.1, 0.9, 0.8], "range_without_RPBE": [0.6, 0.5, 0.4]}}}, "in_rev-vdW-DF2": {"apart": {"Hf(NH2)F4*": "Hf to 4 Hf and 1 N; F to 1 Hf (×3); N to 1 Hf", "Hf(NH2)F3*": "Hf to 4 Hf and 1 N; F to 1 Hf (×3); N to 1 Hf", "F*": "F to 1 Hf"}, "along_the_path": {"before": {"eV_against_the_top_on_the_structures_mesh": -1.37, "parting_Hf1–F3_Å": 2.1, "bonded": "Hf to 4 Hf and 1 N; F to 1 Hf (×3); N to 1 Hf"}, "top": {"eV_against_the_top_on_the_structures_mesh": 0.0, "parting_Hf1–F3_Å": 3.3, "bonded": "Hf to 4 Hf and 1 N; F to 1 Hf (×2); F to 2 Hf; N to 1 Hf"}, "after": {"eV_against_the_top_on_the_structures_mesh": -0.7, "parting_Hf1–F3_Å": 4.94, "bonded": "Hf to 4 Hf and 1 N; F to 1 Hf (×3); N to 1 Hf"}}, "at_the_top": {"bonds_to_the_slab_Å": {"Hf1–N(s)": [2.23], "Hf1–Hf(s)": [3.15, 3.29, 3.3, 3.33], "F2–Hf(s)": [2.21], "F3–Hf(s)": [2.14, 2.55], "F5–Hf(s)": [2.22], "N6–Hf(s)": [2.27]}, "own_bonds_Å": {"Hf1–F2": 2.07, "Hf1–F4": 1.92, "Hf1–F5": 2.06, "Hf1–N6": 2.2, "N6–H7": 1.02, "N6–H8": 1.02}, "bader_charge_e": -1.34, "bader_charges_e": {"Hf1": 2.28, "F2": -0.77, "F3": -0.79, "F4": -0.7, "F5": -0.77, "N6": -1.3, "H7": 0.36, "H8": 0.36}, "work_function_eV": {"clean": 2.87, "with_it": 3.74}, "d_band_centre_of_the_bonded_atoms_when_clean_eV": 1.44, "largest_move_of_a_slab_atom_Å": 0.22, "wavenumbers_cm-1": "116i 67 75 87 105 132 138 161 191 219 300 322 360 368 413 426 460 506 600 708 716 1488 3361 3439", "structure_Å": "Hf1 0.00 0.00 2.28; F2 0.73 1.94 2.15; F3 2.36 -2.25 1.76; F4 0.85 -0.33 3.98; F5 -1.07 -1.76 2.14; N6 -1.96 1.00 2.25; H7 -1.93 1.91 2.71; H8 -2.69 0.45 2.72; Hf(s) 0.94 2.14 -0.05; Hf(s) 1.98 -1.02 0.05; Hf(s) -2.16 1.10 -0.02; Hf(s) -1.15 -2.01 -0.06; N(s) -0.11 0.06 0.05; Hf(s) 2.91 -3.94 -0.06"}}, "run_times": ["a search for a fragment's poses with the learned potential PET-MAD (88 atoms): 423 s on 16 vCPUs (Intel Xeon).", "a search for a step's saddles with the learned potential PET-MAD (88 atoms): 1,982 s on 16 vCPUs (AMD EPYC).", "rev-vdW-DF2 search for a saddle and its ends in our DFT code, with the learned potential PET-MAD choosing the steps (88 atoms): 634 s on 16 vCPUs (AMD EPYC).", "rev-vdW-DF2 relaxation of a slab in our DFT code (80 atoms): 41 s on 16 vCPUs (AMD EPYC).", "rev-vdW-DF2 single point on a slab in our DFT code, with a search for lower electronic states, 3 runs (80 to 88 atoms): 50 to 641 s each on 16 vCPUs (AMD EPYC, Intel Xeon).", "r²SCAN+rVV10 single point on a slab in our DFT code, with a search for lower electronic states, 2 runs (80 to 88 atoms): 185 to 248 s each on 16 vCPUs (AMD EPYC).", "optB88-vdW single point on a slab in our DFT code, with a search for lower electronic states, 2 runs (80 to 88 atoms): 68 to 159 s each on 16 vCPUs (AMD EPYC, Intel Xeon).", "RPBE single point on a slab in our DFT code, with a search for lower electronic states, 2 runs (80 to 88 atoms): 60 to 118 s each on 16 vCPUs (AMD EPYC, Intel Xeon).", "searches for saddles and their ends with a learned potential, and not DFT (88 atoms): 11 s on one shared H100.", "rev-vdW-DF2 force constants of an adsorbate by finite differences in our DFT code, 2 runs (88 atoms): 437 to 468 s each on 16 vCPUs (AMD EPYC)."]}